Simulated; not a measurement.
{"formula": "TlCrP2O7", "space_group": "P2_1/c", "property": "lattice thermal conductivity", "of": {"temperature_K": 300}, "method": {"name": "the phonons' Boltzmann equation with three-phonon, four-phonon and isotope scattering but none by spins, and wave-like tunnelling between branches, on forces from r²SCAN+U", "program": "The DFT code, phono3py 4.13 and FourPhonon 1.3, with our own scripts for the force constants", "known_error": "In our test of r²SCAN near 300 K on 44 crystals that are bonded in three dimensions, it lay typically 13% above single crystals' measured values and 50% above polycrystals', and one in ten was off by a factor of 2. None of those was a metal or a magnet, or held hydrogen."}, "notes": ["The conductivity is a mean over directions, for the perfect lattice as it is at 0 K, whether or not that survives to this temperature.", "The force constants were fitted to the forces in 70 randomly displaced supercells, with Born charges found by perturbation theory with PBEsol+U, on the crystal as relaxed in that, with a U of 2.8 eV on Cr.", "The forces are those of the antiferromagnetic state that was calculated, at 0 K. Heat that the spins carry is left out, and so is their scattering of phonons. That scattering would lower the lattice's part, above all where the spins are disordered. In our test at 300 K, MnF₂, MnO and MnTe, and NiO and Fe₂O₃ with a U, came out at 0.7 to 1.4 times their measured conductivities, but Cr₂O₃ at 3.4 times.", "The strongest bonds set the cubic forces' share, which says little of a loosely held atom.", "The carriers' medians are weighted by the heat that each mode carries, and that of the free path needn't be the product of the other two. These medians follow whichever modes still carry the heat, so more scattering can raise them.", "Branches are counted from the lowest at each wavevector.", "The phonons' mesh has 125 wavevectors, and a listed mode's share of the heat is that of all its equivalent wavevectors together. The modes nearest Γ also stand for the longer waves that the mesh misses, so their shares, and those of the lowest frequencies, depend on the mesh. The four-phonon rates are sampled at random, so the lifetime and share of a mode that is scattered mostly that way can be far off.", "Tunnelling between branches is in the conductivity, and is left out of the shares of the heat and of the medians.", "The heat capacity and the diffusivity too are the vibrations' alone.", "Wavevectors q are in the reciprocal axes of the conventional cell.", "The vibrations are calculated without spin–orbit coupling, which can shift them with such heavy atoms.", "The remaining notes are on the crystal's structure and ground state.", "In our tests on oxides, the gap in r²SCAN with a U missed measured ones by 0.5 eV on average, and was about as often too wide as too narrow.", "r²SCAN+U can choose the wrong magnetic order, or give one to a crystal that really has none."], "structure": {"cell": {"a": 7.481, "b": 9.924, "c": 8.235, "beta": 106.01}, "sites": [["Tl", "4e", 0.181, 0.1857, 0.05], ["Cr", "4e", 0.2377, 0.6006, 0.2613], ["P", "4e", 0.1317, 0.5958, 0.8331], ["P", "4e", 0.4344, 0.633, 0.6891], ["O", "4e", 0.0078, 0.5022, 0.2758], ["O", "4e", 0.0868, 0.7368, 0.7575], ["O", "4e", 0.1446, 0.5895, 0.017], ["O", "4e", 0.3168, 0.6044, 0.5116], ["O", "4e", 0.3314, 0.5546, 0.811], ["O", "4e", 0.371, 0.0745, 0.7672], ["O", "4e", 0.4446, 0.7185, 0.2401]], "relaxed_in": "r²SCAN+U (U = 1 eV on Cr)", "starting_structure": "a measured one from the Crystallography Open Database"}, "values": {"conductivity_W_per_m_K": 1.5, "conductivity_by_axis_W_per_m_K": {"a": 1.3, "b": 1.4, "c": 1.6}, "isotopically_pure_conductivity_W_per_m_K": 1.5, "conductivity_in_100_nm_grains_W_per_m_K": 1.3, "conductivity_by_axis_within_one_100_nm_grain_W_per_m_K": {"a": 1.2, "b": 1.2, "c": 1.5}, "frequency_below_which_heat_is_carried_in_100_nm_grains_cm-1": {"50%": 114, "90%": 355}, "percent_of_heat_by_the_lowest_three_branches_in_100_nm_grains": 25, "lattice_thermal_diffusivity_mm2_per_s": 0.71, "isochoric_heat_capacity_MJ_per_m3_K": 2.05, "heat_carriers": {"median_free_path_nm": 2.8, "median_speed_km_per_s": 1.7, "median_lifetime_ps": 1.5, "percent_of_heat_capacity_that_carries_half_the_heat": 3.9}, "frequency_below_which_heat_is_carried_cm-1": {"50%": 92, "90%": 334}, "percent_of_heat_by_frequency_cm-1": {"0 to 50": 42, "50 to 100": 12, "100 to 150": 15, "150 to 200": 9, "200 to 250": 4, "250 to 300": 5, "300 to 350": 5, "350 to 400": 3, "400 to 450": 1, "450 to 500": 2, "over 500": 3}, "percent_of_heat_by_branch": {"1": 16, "2": 14, "3": 4, "4": 0, "5": 4, "6": 0, "7 to 132": 61}, "modes_that_carry_the_most_heat": [{"branch": 2, "at": "q = (0, 1/5, 0)", "equivalent_wavevectors": 2, "frequency_cm-1": 24, "speed_km_per_s": 2.8, "lifetime_ps": 36, "percent_of_heat": 4.4}, {"branch": 2, "at": "q = (0, 0, 1/5)", "equivalent_wavevectors": 2, "frequency_cm-1": 22, "speed_km_per_s": 2.2, "lifetime_ps": 36, "percent_of_heat": 3.7}, {"branch": 5, "at": "q = (1/5, 0, 0)", "equivalent_wavevectors": 2, "frequency_cm-1": 41, "speed_km_per_s": 3.2, "lifetime_ps": 15, "percent_of_heat": 3.6}, {"branch": 3, "at": "q = (0, 1/5, 0)", "equivalent_wavevectors": 2, "frequency_cm-1": 31, "speed_km_per_s": 3.0, "lifetime_ps": 25, "percent_of_heat": 3.5}, {"branch": 1, "at": "q = (1/5, 0, 0)", "equivalent_wavevectors": 2, "frequency_cm-1": 25, "speed_km_per_s": 2.0, "lifetime_ps": 33, "percent_of_heat": 2.9}, {"branch": 1, "at": "q = (0, 0, 1/5)", "equivalent_wavevectors": 2, "frequency_cm-1": 21, "speed_km_per_s": 2.2, "lifetime_ps": 28, "percent_of_heat": 2.9}, {"branch": 1, "at": "q = (0, 1/5, 0)", "equivalent_wavevectors": 2, "frequency_cm-1": 17, "speed_km_per_s": 2.4, "lifetime_ps": 31, "percent_of_heat": 2.8}, {"branch": 1, "at": "q = (1/5, 0, −1/5)", "equivalent_wavevectors": 2, "frequency_cm-1": 29, "speed_km_per_s": 2.1, "lifetime_ps": 23, "percent_of_heat": 2.1}], "heat_capacity_weighted_anharmonic_linewidth_percent_of_frequency": 2.7, "cubic_forces_at_classical_thermal_displacements_percent_of_harmonic": 13, "four_phonon_percent_of_heat_carrying_phonons_scattering": 16, "tunnelling_percent_of_conductivity": 30}, "ground_state": {"method": "r²SCAN+U", "program": "dft", "energy_above_hull_meV_per_atom": 0, "magnetic_order": "antiferromagnetic"}, "notes_on_the_results": {"notes": ["The conductivity would be 16% higher without four-phonon scattering, and unchanged in the relaxation-time approximation.", "Our own correction for the longest sound waves, which phono3py's mesh samples poorly, gives 9% of the conductivity.", "The grains' walls are taken to scatter every phonon. The conductivity in grains includes 0.44 W/(m K) of tunnelling, which was calculated again with the walls' scattering added to the modes' widths. The values by axis within one grain include tunnelling.", "Tunnelling isn't calculated again for the mean values without four-phonon scattering and with one isotope of each element, but is held at 0.44 W/(m K).", "By the fitted force constants, the lowest optical mode at Γ is 38 cm⁻¹, with 100% of its kinetic energy on Tl; and the lowest mode of the waves that double the cell, at q = (0, 1/2, 0), is 34 cm⁻¹, moving the atoms mostly along c, with 92% of its kinetic energy on Tl. Under 40 cm⁻¹ the fit can be off by tens of cm⁻¹, and can hide a weak instability. A mode can be low because its atoms are heavy, so these shares needn't show which atom is held most loosely.", "A separate calculation of its harmonic spectrum, by frozen waves, found no imaginary mode at its own wavevectors."]}, "run_times": {"this_property": ["Drawing of randomly displaced supercells: 6 s on 4 vCPUs (AMD EPYC).", "r²SCAN+U single point, 74 runs (spin-polarised): from 13 s (132 atoms, 1 k-point) to 2.0 min (220 atoms, 4 k-points) on 16 vCPUs, summing to 51 min.", "PBEsol+U single point (44 atoms, 20 k-points, spin-polarised): 16 s on 16 vCPUs (AMD EPYC).", "PBEsol+U relaxation, 2 runs (44 atoms, spin-polarised): 65 s (72 k-points, 2 steps) and 1.7 min (20 k-points, 8 steps) on 16 vCPUs.", "PBEsol+U single point with band energies, 2 runs (44 atoms, 72 k-points, spin-polarised): 56 s (bands at 30 k-points) and 1.7 min (bands at 70 k-points) on 16 vCPUs (AMD EPYC).", "PBEsol+U DFPT permittivity and Born charges with their ground state (44 atoms, 36 k-points, further k-points of its own for the field's response, spin-polarised): 2.4 min on 16 vCPUs (AMD EPYC).", "phono3py and FourPhonon, phonon Boltzmann transport with three-phonon scattering and randomly sampled four-phonon processes, after a fit of force constants to given forces (44 atoms, 125 three-phonon q-points): 19 min on 16 vCPUs (Intel Xeon).", "Together these used 21 vCPU-hours."]}}